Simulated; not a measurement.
{"formula": "TiB2", "space_group": "P6/mmm", "property": "relaxed structure and ground state", "method": {"name": "r²SCANh", "program": "dft", "in_general": "The crystal is relaxed with density functional theory in a plane-wave PAW code, using r²SCANh, a hybrid of r²SCAN with a tenth of exact exchange, with spin. DFT starts from a learned potential's guess (PET-MAD or PET-OMat) where that lies near the starting structure, and from the starting structure too where the guess goes far. A few collinear magnetic orders are tried wherever a moment survives, and the relaxation keeps the starting symmetry unless such an order lowers it. All this is at 0 K, for perfectly ordered crystals, without zero-point energy, spin–orbit coupling, a Hubbard U or long-range dispersion forces. Here r²SCAN relaxes each crystal first and searches its magnetic orders. r²SCANh then relaxes it again on a coarser k-mesh, and its energy is corrected to the usual mesh by the change that r²SCAN shows between the two. That leaves an error of about 2 meV per atom in an insulator, and up to 20 in a metal. Where both functionals give a crystal no moments and a gap of over 0.15 eV, and r²SCAN shows that the coarser mesh displaces its structure, that is corrected in the same way."}, "notes": ["r²SCANh began from r²SCAN's result, and ran on a coarser k-mesh. Its energy is corrected to the usual mesh by the change that r²SCAN shows between the two, which in a metal leaves it uncertain by 5 to 20 meV per atom."], "values": {"volume_Å3_per_atom": 8.45, "density_g_per_cm3": 4.55, "band_gap_eV": 0.0, "magnetic_order": "none"}, "structure": {"cell": {"a": 3.018, "c": 3.214}, "sites": [["Ti", "1a", 0, 0, 0], ["B", "2d", "1/3", "2/3", 0.5]], "relaxed_in": "r²SCANh", "starting_structure": "a measured one from the Crystallography Open Database", "before_relaxation": {"space_group": "P6/mmm", "cell": {"a": 3.029, "c": 3.228}, "sites": [["Ti", "1a", 0, 0, 0], ["B", "2d", "1/3", "2/3", 0.5]]}}, "measured": ["Measured at an unlisted temperature: a = 3.029 Å and c = 3.228 Å (Möhr et al., Zeitschrift für anorganische und allgemeine Chemie, 1996; COD 2002799). The relaxed volume is 1.2% smaller."], "notes_on_the_results": {"notes": ["Relaxed TiB₂: space group P6/mmm, 3 atoms in the primitive cell, 8.45 Å³ per atom, 4.55 g/cm³", "Neighbours: Ti has 12 B at 2.37 Å and 8 Ti (6 at 3.02 and 2 at 3.21 Å). B has 3 B at 1.74 Å and 6 Ti at 2.37 Å.", "Formation energy: −1.152 eV per atom, from hcp Ti (space group P6_3/mmc) and α-rhombohedral B (space group R-3m).", "Magnetism: no moments. No lower state with moments came from a search in r²SCAN, or from a start with high spins in r²SCANh.", "r²SCAN had relaxed the crystal to 8.51 Å³ per atom.", "Band gap (r²SCANh): none, so it is a metal."]}, "run_times": {"this_calculation": ["r²SCAN single point, 6 runs (3 atoms): from 1 s (10×10×10 k-mesh) to 12 s (1,584 k-points, spin-polarised, light settings) on 4 vCPUs, summing to 28 s.", "r²SCAN relaxation, 2 runs (3 atoms, 5 steps): 14 s (12×12×12 k-mesh) and 18 s (10,164 k-points) on 4 vCPUs.", "r²SCANh single point, 3 runs (3 atoms, 10×10×10 k-mesh): from 17 s to 48 s (spin-polarised) on 16 vCPUs (AMD EPYC), summing to 1.8 min.", "r²SCANh relaxation (3 atoms, 10×10×10 k-mesh, 4 steps): 69 s on 16 vCPUs (AMD EPYC).", "Together these used 51 vCPU-minutes."]}}